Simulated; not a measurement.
{"formula": "Cs5OsO6", "space_group": "C2/m", "property": "magnetic ground state among collinear orders", "method": {"name": "r²SCAN", "program": "dft", "known_error": "On insulators without a U in our tests, it told rightly whether a magnet has a net moment or is an antiferromagnet in 124 of 135, missed measured ordered moments by 0.4 μB on average, and gave an order to 9 of 22 that really have none. Its competing phases and elements may have used any of our builds. Put on one zero, their energies agreed within 0.13 meV per atom in nine of ten, but about one magnetic run in fifty ended in another state."}, "notes": ["The moments are spins alone, and a site's is that within a sphere whose radius is about 0.4 of its atom's shortest bond. That holds only a third to three quarters of a 4d or 5d ion's spin.", "A label such as O1 counts that element's sites, in the structure's order.", "The values with spin–orbit coupling rest on a further run, with no atom moved and the spins started along c. All the others leave it out.", "The ground state's two gaps alone don't show whether spin–orbit coupling has inverted the bands.", "The magnetic orders were compared without spin–orbit coupling, which is strong on Os, and can change which is lowest."], "caution": "Some of these results are doubtful; see the notes after them.", "values": {"magnetic_order": "antiferromagnetic", "kind_of_order_is_decided_in_this_method": true, "net_moment_μB_per_formula_unit": 0.0, "site_moments_μB": {"Os": [0.41, -0.41], "O1": [0.06, -0.06], "O2": [0.04, -0.04]}, "with_spin_orbit": {"sizes_of_spin_moments_μB": {"Os": 0.38}}, "without_it_on_the_same_k_points": {"sizes_of_spin_moments_μB": {"Os": 0.41}}, "list_of_orders": [{"order": "the ground state's order (spins opposed in all of the Os–Os pairs at 6.70 Å and 2/3 at 6.96 Å)", "energy_meV_per_magnetic_atom": -2.1}, {"order": "spins opposed in all of the Os–Os pairs at 6.70 Å and none at 6.96 Å", "energy_meV_per_magnetic_atom": -1.8}, {"order": "spins opposed in none of the Os–Os pairs at 6.70 Å and 2/3 at 6.96 Å", "energy_meV_per_magnetic_atom": -0.4}, {"order": "parallel spins", "energy_meV_per_magnetic_atom": 0}]}, "structure": {"cell": {"a": 6.956, "b": 12.065, "c": 6.699, "beta": 110.47}, "sites": [["Cs", "2a", 0, 0, 0], ["Cs", "4g", 0, 0.3374, 0], ["Cs", "4h", 0, 0.1676, 0.5], ["Os", "2d", 0, 0.5, 0.5], ["O", "4i", 0.3351, 0, 0.6805], ["O", "8j", 0.1701, 0.3885, 0.6734]], "relaxed_in": "r²SCAN", "starting_structure": "a calculated one, made by putting other elements into a structure from the Materials Project or the Crystallography Open Database and relaxing it with the learned potential PET-OMat"}, "ground_state": {"method": "r²SCAN", "program": "dft", "energy_above_hull_meV_per_atom": 2}, "notes_on_the_results": {"notes": ["By their coarse meshes of k-points, the list's energies can be several meV off.", "Spins are opposed in all of the Os–Os pairs at 6.70 Å and in 2/3 at 6.96 Å. The spins form alternating (1 1 −1) layers, 5.1 Å apart. With its spins parallel, the net moment is 1.00 μB per formula unit, which counts the spin outside the spheres too.", "This is the lowest state found from seven collinear starts. The list's distances and energies, per Os, are from rougher runs with fewer k-points, on the structure relaxed from parallel spins. With the full k-points, and relaxed only where that promised a gain, this state lies 2.1 meV per Os below parallel spins. Relaxing this order promised next to no gain, so its structure is the one to which the parallel start relaxed. The list leaves out the state without moments, which lies at +140.", "Without a U, the gap in r²SCAN of a compound with moments on an open d shell can be several times too narrow."]}}